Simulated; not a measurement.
{"step": "W(CH3)* → W(CH2)* + H*", "face": "W(110)", "about": "Part of a network of reactions for the thermal atomic layer deposition of W on itself. The slab was cut from the crystal at rev-vdW-DF2's lattice (a = 3.172 Å), and is 6.7 Å thick, with its lowest 50% of atoms held. In rev-vdW-DF2's tests of this slab with Cl, CO and an adatom, a finer k-mesh than the energies' moved an energy of adsorption by up to 0.04 eV (2.1%), a wider cell (where the site was the same) by 0.010 eV (0.5%), and more held layers by 0.02 eV (0.8%), where the percentages are of those energies' mean size.", "method": "Plane-wave PAW DFT in our DFT code. rev-vdW-DF2 made the structures and vibrations, from starts that learned potentials proposed, and r²SCAN+rVV10, optB88-vdW and RPBE are single points on those structures. optB88-vdW is close kin to rev-vdW-DF2, so their agreement shows little, and RPBE has no dispersion, so it binds large fragments too weakly. A star marks what is adsorbed. Each fragment is alone in its cell on a clean face, where a film that grows is crowded and rough. Energies are electronic, with no zero-point energy unless they say so. The slab is W64, with its lowest 32 atoms held, in a cell of 1.14 nm² by 22.5 Å, with a dipole correction. Its k-mesh is 3×3 for structures and 3×3 for energies, which are extrapolated from a Gaussian smearing of 0.2 eV. Each energy had a search for lower electronic states. rev-vdW-DF2's also tested for a magnet, and the other methods have spin only where it found one. Wavenumbers are with the slab held still, so by the reduced mass the stretch of a bond to one of its atoms is too low, by up to about half where that atom is much the lighter. Reactants and products are each at their lowest found, and apart, from runs that aren't among those timed here. Atoms count as bonded within 1.22 times the sum of their covalent radii plus 0.1 Å, and hollows of different stacking aren't told apart.", "search": "The learned potential PET-MAD began 18 scans and 40 guesses with the bonds half made, and refined the lowest, which it also tried at 24 other places. Another learned potential climbed from 32 copies of the lowest tops. DFT tried 2 of the lowest paths, and a lower one may exist. Moves between sites and conformers are taken to be faster than the step. One calculator jumped between all these structures, which is the likely cause of any warning on its trajectory's energy.", "known_errors": ["Against 15 barriers of small molecules on Ru, Rh, Ir and NiAl, derived from measurements (three are those of functionals that match molecular beams, one of them RPBE), the mean absolute error was 0.41 eV (46% of the mean size) in rev-vdW-DF2, 0.50 (55%) in r²SCAN+rVV10, 0.35 (39%) in optB88-vdW and 0.16 (18%) in RPBE. On average rev-vdW-DF2 put the 7 from the gas 0.56 eV (77%) too low, the 5 splittings on the surface 0.29 eV (31%) too low and the 3 recombinations 0.28 eV (22%) too high. In rev-vdW-DF2, 29 differences between them of over 0.2 eV (0.87 on average) were 58% off, and 86% had the right sign. So rev-vdW-DF2 missed our pass mark (0.2 eV and 25%, with differences under 50% off and 85% right in sign). RPBE met it. Trends between faces are barely tested. No measured case had a halogen, a precursor or a large ligand, or was on Mo or a silicide.", "In all 26 whole reactions that were checked against tabulated enthalpies (of metal halides, carbonyls and RuO₄), all four methods put the way from the gaseous precursor to the film too far uphill, by a mean 1.6 to 1.9 eV a molecule (47% to 57% of the mean size). Their spread doesn't show this error, and how it's shared among the steps is unknown.", "A random 162 steps were searched again on PET-MAD alone, about three times as hard and from another seed. In rev-vdW-DF2 its top was over 0.1 eV lower (about 14% of a typical barrier) in 24, and that much higher in 11. Only 10 of the lower ones were converged saddles that lead to the products, and those were at most 0.5 eV lower.", "As a test of the program alone, VASP made r²SCAN+rVV10 single points on the same structures for 1099 steps of smaller fragments without spin. Its barriers differed from our DFT code's by a mean 0.004 eV (0.6% of their mean size), and by at most 0.03."], "outcome": "The top is a saddle that was converged on DFT's forces, with a negative curvature along its mode. DFT relaxations from its two sides gave the structures before and after it. Those could stop at 0.05 eV/Å, so either may be a shelf and no true minimum.", "top_above_the_reactants_eV": {"rev-vdW-DF2": 0.39, "r²SCAN+rVV10": 0.47, "optB88-vdW": 0.49, "RPBE": 0.7, "range": "0.31 eV, 60% of their mean size (0.10 eV without RPBE)"}, "reaction_energy_eV": {"rev-vdW-DF2": -0.41, "r²SCAN+rVV10": -0.53, "optB88-vdW": -0.24, "RPBE": 0.02, "range": "0.55 eV, 183% of their mean size (0.29 eV without RPBE)", "signs": "too near zero to tell"}, "rates": {"about": "By transition-state theory, at kT/h over the highest in free energy of the top and the two sides, with no tunnelling, diffusion or count of equivalent paths. Where two fragments meet, a constant is per site, and is to be multiplied by both coverages. The adsorbate's atoms vibrate harmonically on a rigid slab, with imaginary modes and those under 50 cm⁻¹ raised to that, which understates the entropy of what is loosely bound.", "°C": [200, 300, 400], "forward": {"rev-vdW-DF2_zero_point_change_to_the_top_eV": -0.12, "rev-vdW-DF2_prefactor_over_the_top_at_300_°C_per_s": "2.7e+11", "log10_rate_constant_per_s": {"rev-vdW-DF2": [8.5, 9.0, 9.4], "r²SCAN+rVV10": [7.7, 8.4, 8.8], "optB88-vdW": [7.5, 8.2, 8.6], "RPBE": [5.2, 6.3, 7.1], "range": [3.3, 2.7, 2.3], "range_without_RPBE": [1.0, 0.8, 0.8]}}, "backward": {"rev-vdW-DF2_zero_point_change_to_the_top_eV": 0.03, "rev-vdW-DF2_prefactor_over_the_top_at_300_°C_per_s": "1.3e+13", "log10_rate_constant_per_s": {"rev-vdW-DF2": [4.3, 5.9, 7.0], "r²SCAN+rVV10": [2.2, 4.1, 5.5], "optB88-vdW": [5.0, 6.5, 7.5], "RPBE": [5.6, 6.9, 7.9], "range": [3.4, 2.8, 2.4], "range_without_RPBE": [2.8, 2.4, 2.0]}}}, "in_rev-vdW-DF2": {"apart": {"W(CH3)*": "W to 4 W", "W(CH2)*": "W to 4 W; C to 3 W; H to 1 W", "H*": "H to 3 W"}, "along_the_path": {"before": {"eV_against_the_top_on_the_structures_mesh": -0.36, "parting_C2–H4_Å": 1.14, "bonded": "W to 4 W; C to 1 W; H to 1 W"}, "top": {"eV_against_the_top_on_the_structures_mesh": 0.0, "parting_C2–H4_Å": 1.56, "bonded": "W to 4 W; C to 1 W; H to 1 W"}, "after": {"eV_against_the_top_on_the_structures_mesh": -0.6, "parting_C2–H4_Å": 2.5, "bonded": "W to 4 W; C to 1 W; H to 3 W"}}, "at_the_top": {"bonds_to_the_slab_Å": {"W1–W(s)": [2.5, 2.52, 2.87, 2.89], "C2–W(s)": [2.25], "H4–W(s)": [1.84]}, "own_bonds_Å": {"W1–C2": 2.1, "C2–H3": 1.11, "C2–H5": 1.1}, "bader_charge_e": -0.48, "bader_charges_e": {"W1": 0.2, "C2": -0.59, "H3": 0.03, "H4": -0.16, "H5": 0.04}, "work_function_eV": {"clean": 5.02, "with_it": 4.43}, "d_band_centre_of_the_bonded_atoms_when_clean_eV": 0.0, "largest_move_of_a_slab_atom_Å": 0.17, "wavenumbers_cm-1": "995i 73 96 154 173 320 381 482 526 793 913 1294 1620 2899 2975", "structure_Å": "W1 0.00 0.00 1.94; C2 1.61 -1.27 2.40; H3 1.18 -2.08 3.02; H4 2.36 -2.39 1.60; H5 2.41 -0.73 2.94; W(s) -0.90 -1.37 0.03; W(s) -1.77 1.23 0.05; W(s) 1.84 -1.35 0.17; W(s) 0.98 1.28 0.02"}}, "run_times": ["a search for a fragment's poses with the learned potential PET-MAD (69 atoms): 116 s on 16 vCPUs (AMD EPYC).", "a search for a step's saddles with the learned potential PET-MAD (69 atoms): 850 s on 16 vCPUs (AMD EPYC).", "rev-vdW-DF2 search for a saddle and its ends in our DFT code, with the learned potential PET-MAD choosing the steps (69 atoms): 1,046 s on 16 vCPUs (AMD EPYC).", "rev-vdW-DF2 relaxation of a slab in our DFT code (64 atoms): 78 s on 16 vCPUs (Intel Xeon).", "rev-vdW-DF2 single point on a slab in our DFT code, with a search for lower electronic states, 3 runs (64 to 69 atoms): 35 to 880 s each on 16 vCPUs (AMD EPYC, Intel Xeon).", "r²SCAN+rVV10 single point on a slab in our DFT code, with a search for lower electronic states, 2 runs (64 to 69 atoms): 150 to 196 s each on 16 vCPUs (AMD EPYC, Intel Xeon).", "optB88-vdW single point on a slab in our DFT code, with a search for lower electronic states, 2 runs (64 to 69 atoms): 45 to 75 s each on 16 vCPUs (AMD EPYC).", "RPBE single point on a slab in our DFT code, with a search for lower electronic states, 2 runs (64 to 69 atoms): 36 to 82 s each on 16 vCPUs (AMD EPYC, Intel Xeon).", "searches for saddles and their ends with a learned potential, and not DFT (69 atoms): 14 s on one shared H100.", "rev-vdW-DF2 force constants of an adsorbate by finite differences in our DFT code (69 atoms): 1,974 s on 16 vCPUs (Intel Xeon)."]}